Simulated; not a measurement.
{"material": "amorphous Zr₈₁Ta₁₉ oxide", "family": "amorphous high-κ oxides", "design": {"base": "Zr", "second": "Ta", "second_percent": 19, "third": null, "third_percent": 0, "fourth": null, "fourth_percent": 0, "nitrogen": 0}, "nominal_atomic_percent": {"O": 67.69, "Ta": 6.14, "Zr": 26.17}, "method": "The learned potential PET-MAD-S 1.6 cooled 6 melts of about 99 atoms (starting temperature 3600 to 4000 K) at 80 to 270 K/ps, with its pressure corrected to DFT's, to 45% of their starting temperature, and then to 300 K in a few ps. r²SCAN+rVV10 then relaxed each glass's atoms and volume at 0 K. Springs kept the hot anions from pairing. So fast a quench leaves more disorder than a real glass has, and the composition may really crystallise or unmix. VASP then calculated the cells in r²SCAN+rVV10 at one k-point, without spin. A cell counts as relaxed if no force is over 0.15 eV/Å. A learned potential proposes how the ions follow a strain or a field, and directions in which it slides are pinned. That can leave one cell's modulus a fifth too high. The moduli are Voigt's averages, an upper bound. Neighbours are counted within 1.32 times the cation's usual distance to its three nearest anions, and their means are over the cations. The mean bond length averages each kind of bond's median. The formation energy is from the elements' crystals and molecules, whose runs had their own cutoff and k-meshes, with no correction. The electrons' responses are plain r²SCAN's. The spectrum is of independent electrons on a finer mesh, with the empty bands raised by HSE06's shift. Tauc's line is fitted where α is 30,000 to 200,000 per cm, and no gap is given where it ends well below the cells' lowest transitions. The index is at 633 nm, from ε∞ in a finite field, with that spectrum's dispersion.", "check_against_measurements": {"summary": "Against measurements on dense films and bulk glasses of oxides and oxynitrides, this method's mean error, and its root-mean-square error in a change, were: density 1% low and 5% (45 cases); Young's modulus 18% low and 21% (29 cases); index 1% high and 3% (34 cases); dielectric constant κ 3% low and 37% (76 cases); Tauc gap 13% low and 23% (31 cases, and 1 with no value). Over amorphous materials of all sorts, they were 1% high and 2% for 50 bond lengths, and 1% high and 13% for 53 coordination numbers. No formation energy or thermal conductivity was compared.", "properties": {"density": {"bar": "met", "least_change_taken_as_resolved": "12%"}, "Young's modulus": {"bar": "missed, with an error in a change of 21% (23% among films), against a bar of 11% and 64% for predicting no change", "least_change_taken_as_resolved": "26%"}, "refractive index": {"bar": "missed, with an error in a change of 4.1% among films, against a bar of 3.5% and 19% for predicting no change", "least_change_taken_as_resolved": "7%"}, "dielectric constant κ": {"bar": "missed, with an error in a change of 37% (45% among films), against a bar of 15% and 90% for predicting no change", "least_change_taken_as_resolved": "57%"}, "Tauc gap": {"bar": "missed, with an error in a change of 23%, against a bar of 9% and 39% for predicting no change", "least_change_taken_as_resolved": "26%"}, "mean bond length": {"bar": "missed, with an error in a change of 2.7% among films, against a bar of 2% and 22% for predicting no change", "least_change_taken_as_resolved": "4%"}, "mean coordination number": {"bar": "missed, with an error in a change of 13% (15% among films), against a bar of 10% and 69% for predicting no change", "least_change_taken_as_resolved": "17%"}}}, "known_limit": "In the comparison with measurements, five of nine films with much La or Zr had a calculated κ of 1.6 to 1.8 times the measured one, though two of LaLuO₃ had a third too little. So a rise in κ that comes from adding either may not be real.", "density_g_per_cm3": {"mean": 6.181, "standard_error": 0.044, "cells": 6}, "youngs_modulus_gpa": {"mean": 129.367, "standard_error": 4.766, "cells": 6}, "refractive_index": {"mean": 2.199, "standard_error": 0.009, "cells": 4}, "static_dielectric_constant": {"mean": 22.94, "standard_error": 0.486, "cells": 4}, "tauc_gap_ev": {"mean": 4.906, "standard_error": 0.057, "cells": 4}, "mean_coordination": {"mean": 6.495, "standard_error": 0.048, "cells": 6}, "mean_bond_length_angstrom": {"mean": 2.115, "standard_error": 0.003, "cells": 6}, "formation_energy_ev_per_atom": {"mean": -3.537, "standard_error": 0.007, "cells": 6}, "reuss_lower_bound_on_youngs_modulus_gpa": 106.477, "neighbours": {"O": {"Ta": {"number": 0.53, "median_distance_angstrom": 1.99}, "Zr": {"number": 2.572, "median_distance_angstrom": 2.14}}, "Ta": {"O": {"number": 5.917, "median_distance_angstrom": 1.99}}, "Zr": {"O": {"number": 6.628, "median_distance_angstrom": 2.14}}}, "spectrum": {"note": "Near and below the gap it includes the defect states that so fast a quench leaves.", "photon_energy_ev": [3.9, 4.4, 4.9, 5.4, 5.9, 6.4, 6.9, 7.4, 7.9], "epsilon_2": [0.0, 0.0, 0.049, 0.51, 1.848, 3.786, 5.297, 5.957, 6.009]}, "notes_on_the_results": {"remarks": ["2 of the 6 melts showed Bragg peaks at first, and ended amorphous only when cooled again, faster.", "HSE06's highest filled and lowest empty levels at Γ, which may be a defect's, lie 4.77, 4.69, 4.90, 4.94 eV apart in the cells. It puts the six levels on each side of the gap 1.10 eV further apart, on average, than r²SCAN does.", "Tauc's line is fitted to the cells' mean r²SCAN spectrum of independent electrons, raised by that much, where α is 30,000 to 200,000 cm⁻¹. α first reaches 10,000 cm⁻¹ at 5.05 eV and 100,000 cm⁻¹ at 5.65 eV.", "The cells' own indices are 2.226, 2.187, 2.198, 2.184, and those cells' mean density is 6.135 g/cm³."]}, "run_times": ["melt and quench on the learned potential PET-MAD-S 1.6 (with VASP's single points, to correct its pressure), 6 runs (99 atoms): 3,419 to 7,706 s each on 4 vCPUs (AMD EPYC, Intel Xeon).", "r²SCAN+rVV10 relaxation in VASP, 6 runs (99 atoms): 344 to 1,109 s each on 16 vCPUs (AMD EPYC, Intel Xeon).", "r²SCAN response to a field in VASP, 4 runs (99 atoms): 1,008 to 2,442 s each on 16 vCPUs (AMD EPYC, Intel Xeon).", "r²SCAN+rVV10 force constants in VASP, 4 runs (99 atoms): 473 to 808 s each on 16 vCPUs (AMD EPYC, Intel Xeon).", "r²SCAN+rVV10 elastic constants in VASP, 6 runs (99 atoms): 885 to 1,201 s each on 16 vCPUs (AMD EPYC, Intel Xeon).", "HSE06 levels in VASP, 4 runs (99 atoms): 168 to 422 s each on 16 vCPUs (AMD EPYC, Intel Xeon).", "r²SCAN optical spectrum in VASP, 4 runs (99 atoms): 597 to 1,136 s each on 16 vCPUs (AMD EPYC, Intel Xeon)."]}